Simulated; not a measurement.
{"formula": "LaCu2Ga2", "space_group": "I4/mmm", "property": "optical response and colour of a metal", "method": {"name": "r²SCAN", "program": "dft", "known_error": "In our tests on 21 metals, its reflectance near 633 nm missed the measured one by 4 percentage points in the median, but by 19 to 28 in copper, TiN and AuAl₂, and in an earlier test by 38 in VN."}, "notes": ["The spectrum is that of independent particles, without local fields or spin–orbit coupling. The free electrons' damping isn't calculated, but taken as 0.1 eV. The transitions between bands are smeared by 0.1 eV, and their lifetimes, which would smooth peaks and dips, are left out.", "A reflectance is a flat surface's at normal incidence, and the colour is that of its mirror reflection in daylight. They and ε are means over polarisations. The film is free-standing and has that mean ε, and the sunlight is AM1.5G. The sphere is far smaller than the wavelength, and a value for a range is a mean over photon energy.", "r²SCAN puts the filled d bands of Cu too high, so any transitions from them begin too low, in a true metal by some tenths of an eV. r²SCAN misplaces the f levels of La, so the transitions from or to them are unreliable.", "The lowest plasmon is taken as the first energy at which ε₁ rises through zero with an ε₂ under 2, or under 5 if that zero is sharp. The strongest peak of energy loss can lie far higher. Over 8 eV ε₁ often grazes zero, so the plasmon can be many eV wide, and another zero could have counted. Its energy hasn't been tested against measurement."], "caution": "The crystal's structure or ground state is in some doubt; see the notes after the results.", "values": {"unscreened_plasma_energy_of_free_electrons_eV": 5.45, "least_unscreened_plasma_energy_over_polarisations_eV": 4.09, "polarisation_of_plasmon_and_onset": "across c", "lowest_plasmon_eV": 13.26, "interband_onset_eV": null, "reflectance_percent": {"450 nm": 48, "550 nm": 55, "633 nm": 62, "650 nm": 64}, "permittivity_at_633_nm": {"ε1": -10, "ε2": 15}, "interband_ε2": {"0.5 eV": 50, "0.75 eV": 36, "1 eV": 38, "1.25 eV": 29, "1.5 eV": 19, "2 eV": 14, "3 eV": 9.6, "5 eV": 8.6}, "plasmonic_quality_−ε1/ε2_at_633_nm": 0.68, "colour_CIELAB": {"L*": 80, "a*": 3, "b*": 7, "C*": 8}, "sunlight_absorbed_by_an_opaque_piece_percent": 36, "daylight_through_a_10_nm_film_percent": 35, "width_of_hyperbolic_range_eV": 0.0, "absorption_of_a_small_sphere_in_water_um2_per_um3": {"400 to 700 nm": 22, "700 to 1350 nm": 4.9}, "mean_interband_ε2_from_800_to_2500_nm": 34}, "structure": {"cell": {"a": 4.199, "c": 10.411}, "sites": [["La", "2a", 0, 0, 0], ["Cu", "4e", 0, 0, 0.3801], ["Ga", "4d", 0, 0.5, 0.25]], "relaxed_in": "r²SCAN", "starting_structure": "a calculated one from the Alexandria database"}, "ground_state": {"method": "r²SCAN", "program": "dft", "energy_above_hull_meV_per_atom": 49, "magnetic_order": "none"}, "notes_on_the_results": {"notes": ["The free electrons' plasma energy is 5.45 eV (6.0 across c and 4.1 along c). The plasmon is given for light polarised across c, where the crystal conducts best. That polarisation's ε₁ first rises through zero at 3.26 eV, but with an ε₂ of 7.4 that is too damped to count as a plasmon. The lowest zero that is sharp, or has little loss, is the plasmon at 13.26 eV.", "Up to 8 eV, the mean ε₂ of the transitions between bands has a local peak of 11 at 4.2 eV. For light polarised across c, the ε₂ of the transitions between bands is already over 1 at 0.3 eV, the lowest energy that is looked at, so no onset is given. A clear window, in which it stays under 1 just above the plasmon, is looked for only where the plasmon lies under 5 eV.", "At 633 nm, by axis, ε is −14 + 18i across c and −2.9 + 7.7i along c. Depending on the polarisation, it reflects 69% across c and 48% along c, a contrast of 22 points by the unrounded values.", "Between 0.5 and 5 eV, a small sphere of it in water absorbs with its most prominent peak at 3.13 eV, where its cross-section for each volume is 38 μm² per μm³ and ε is −1.7 + 7.2i for the polarisation that absorbs most. By 5 eV that cross-section has risen further, to 66. The sphere's plasmon needs ε₁ near −3.5 and a small ε₂.", "From 3.82 eV to 4.82 eV, ε₁ is negative for one polarisation and positive for another, and that is the widest of several such stretches. But to count as hyperbolic it has to be larger in size than ε₂ in both, and no such range is 0.05 eV wide. Within that stretch it comes nearest at 4.60 eV, where ε is −3.8 + 8.5i across c and 1.7 + 10i along c.", "The remaining notes are on the crystal's structure and ground state.", "Another structure of this formula, one from Alexandria in space group P4/nmm, lies 35 meV per atom below the crystal."]}, "run_times": {"this_property": ["r²SCAN single point with independent-particle optics (5 atoms, 864 k-points, 79 bands, k·p interpolation between the k-points): 55 s on 4 vCPUs (AMD EPYC)."]}}